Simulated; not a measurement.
{"formula": "Pd5AuH4", "space_group": "C2/m", "property": "Mössbauer parameters", "of": {"nucleus": "197Au"}, "method": {"name": "r²SCAN", "program": "dft", "known_error": "Those of linear gold(I) were 11 to 38% too small, and those of square-planar gold(III) up to 1.9 mm/s off, most of all where the measured one is near zero."}, "notes": ["Spin–orbit coupling is left out, which can move the gradients at and beside Au. In our tests it moved some heavy elements' by next to nothing, and Bi's in Bi₂Se₃ by over half."], "structure": {"cell": {"a": 12.821, "b": 2.904, "c": 5.978, "beta": 105.33}, "sites": [["Pd", "2a", 0, 0, 0], ["Pd", "4i", 0.3333, 0, 0.1635], ["Pd", "4i", 0.3388, 0, 0.6534], ["Au", "2c", 0, 0, 0.5], ["H", "4i", 0.2484, 0, 0.3484], ["H", "4i", 0.4092, 0, 0.9545]], "relaxed_in": "r²SCAN", "starting_structure": "a calculated one from the Alexandria database"}, "values": {"sites": {"Au": {"isomer_shift_mm_per_s": null, "quadrupole_splitting_mm_per_s": -0.07}}}, "ground_state": {"method": "r²SCAN", "program": "dft", "energy_above_hull_meV_per_atom": 8, "magnetic_order": "none"}, "notes_on_the_results": {"notes": ["The parameters are for atoms at rest. Velocities are for the γ ray of 77.3 keV. The splitting has the sign of eQVzz, for the ground level's tabulated quadrupole moment Q of +547 mb (Stone, IAEA, INDC(NDS)-0833, 2021).", "At Au the isomer shift comes out as +0.21 mm/s.", "At Au, a coarser mesh of k-points changes the quadrupole splitting by 0.03 mm/s.", "So its gradient, in 10²¹ V/m², isn't given as a value: Vzz = −0.62 along c (towards a neighbouring Pd) and η = 0.11.", "By Löwdin's projections in the DFT code, Au's d orbitals hold 9.76 electrons, and dxy + dx²−y² − (dxz + dyz)/2 − dz² is −0.02, with z along the axis of Vzz. These counts move charge from anions to cations, so they compare only between sites with like neighbours, and to about 0.03 electron. A positive imbalance makes Vzz more positive, but uneven p orbitals, which aren't counted, often outweigh it.", "The isomer shift is against a source in Pt, from the density at the nucleus by a straight line that is fitted to the measured shifts of 12 sites. It misses those by nearly a fifth of their range, so the shift isn't given as a value."]}, "run_times": {"this_property": ["r²SCAN single point with electric field gradients (10 atoms, 4,200 k-points): 51 s on 16 vCPUs (Intel Xeon).", "r²SCAN single point with electric field gradients on a coarser k-mesh as a check (10 atoms, 1,728 k-points): 1.7 min on 4 vCPUs (Intel Xeon).", "r²SCAN single point (10 atoms, 972 k-points): 15 s on 16 vCPUs (Intel Xeon).", "Together these used 24 vCPU-minutes."]}}